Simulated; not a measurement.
{"formula": "BaMg3TiN4", "space_group": "Cm", "property": "point defect", "of": {"defect": "Mg on Ba's site"}, "method": {"name": "r²SCAN supercell at one k-point, searched from several starting structures in PBEsol, relaxed in VASP, given its energies by single points in our DFT code, corrected for its size, and set against HSE06's band edges", "program": "VASP 6.6.1 for the supercells' structures, with our DFT code for their energies, our DFT code for the band edges and the permittivity, and pydefect 0.10.1 for the correction", "known_error": "This sort of defect wasn't checked systematically, but donors' levels deeper than 0.1 eV were 0.4 eV from measured ones on average, and anion vacancies' 0.6 eV; formation energies were 0.5 eV off for Schottky and Frenkel pairs, nearly all in halides, and a like calculation of neutral oxygen vacancies was 0.8 eV off. All those tests but the oxygen vacancies' had VASP's energies for the supercells, and not our DFT code's. The cells weren't relaxed again in our DFT code, which would usually change the energies only slightly. A capture's relaxation and emission peak are more sensitive to that."}, "notes": ["Charges from +4 to −2 were calculated, in a supercell of 72 atoms whose images lie 11.0 Å apart. There, at one mean-value k-point, away from Γ, VASP relaxed 23 defect structures with PBEsol, and then, with r²SCAN, the best at each charge that the defect held. A relaxation stops, often at its first step in the second functional, once it is predicted to gain under 4 meV more in the first or 8 meV in the second, and that gain is counted. One that runs out of steps may have up to 50 meV left. The size correction (after Kumagai and Oba) uses a static permittivity of 14.8 to 17.2 by axis.", "N₂ is taken as no richer than at 1000 K and 1 bar, and all else is at 0 K.", "The remaining notes are on the crystal's structure and ground state.", "The gap in r²SCAN is typically 20 to 30% too narrow, by our tests."], "caution": "Some of these results are doubtful; see the notes after them.", "structure": {"cell": {"a": 11.807, "b": 3.516, "c": 8.434, "beta": 134.28}, "sites": [["Ba", "2a", 0, 0, 0], ["Mg", "2a", 0.1848, 0, 0.5553], ["Mg", "2a", 0.3748, 0, 0.1948], ["Mg", "2a", 0.651, 0, 0.8303], ["Ti", "2a", 0.8204, 0, 0.4572], ["N", "2a", 0.2541, 0, 0.8546], ["N", "2a", 0.4044, 0, 0.6183], ["N", "2a", 0.62, 0, 0.3696], ["N", "2a", 0.7781, 0, 0.1967]], "relaxed_in": "r²SCAN", "starting_structure": "a calculated one, made by putting other elements into a structure from the Materials Project or the Crystallography Open Database and relaxing it with the learned potential PET-OMat"}, "values": {"host_band_gap_eV": 3.33, "stable_charges": null, "transition_levels": [{"charges": "0/-1", "above_valence_band_eV": 2.92, "below_conduction_band_eV": 0.4}], "formation_energy_with_fermi_level_at_valence_band_top_eV": {"0": 1.9, "-1": 4.82, "-2": 8.55}, "formation_energy_with_fermi_level_in_mid_gap_eV": 1.9, "growth_for_these_energies": {"favours_the_defect": "most", "chemical_potentials_from_elements_at_0_K_eV": {"Mg": -0.85, "Ba": -0.79}, "in_equilibrium_with": ["solid Mg₃N₂ from the Materials Project", "solid MgTiN₂ from the Materials Project"]}, "opposite_growth": {"chemical_potentials_from_elements_at_0_K_eV": {"Mg": -0.85, "Ba": -0.52}, "in_equilibrium_with": ["solid Mg₃N₂ from the Materials Project", "solid Ba₅Ti₂N₆ from the Materials Project"], "adds_to_formation_energy_eV": 0.27}, "unpaired_electrons": {"0": 0, "-1": 1}, "capture_of_a_carrier": {"charge_before": -1, "captures": "hole", "zero_phonon_line_eV": 2.92, "relaxation_energy_eV": 0.68, "mean_phonon_energy_meV": 52, "huang_rhys_factor": null, "classical_barrier_to_nonradiative_capture_eV": null, "emission_peak_if_radiative_eV": 2.25, "emission_width_at_300_K_eV": 0.51}}, "ground_state": {"method": "r²SCAN", "program": "our DFT code", "energy_above_hull_meV_per_atom": 0, "magnetic_order": "none"}, "notes_on_the_results": {"notes": ["Aligned by the mean electrostatic potential, HSE06's valence-band top lies 0.51 eV below r²SCAN's, and its conduction-band bottom 0.21 eV above r²SCAN's, whose gap is 2.61 eV with the supercell's settings. Unless it is said below, a deep level stays put while those edges move, so its depth changes by that edge's shift.", "The formation energies and levels are from single points in our DFT code with r²SCAN, at the same k-point, on the structures that VASP relaxed: the perfect cell's and the defect's at charges of +4, +3, +2, 0, −1 and −2, and also as the trapped hole distorts it. The elements' energies are our DFT code's too, as the chemical potentials are. The structures, the spins, the orbitals that decide which states count and the relaxation that follows a capture are VASP's. So are r²SCAN's own gap and band edges above, and the energy by which the perfect crystal traps a carrier, which therefore compares only roughly with the energies here.", "At a charge of 0, it has 4 N at 2.28 to 2.51 Å, 5 Mg at 2.70 to 3.39 Å and 2 Ti at 3.53 Å, where Ba had 8 N at 2.84 to 3.11 Å, 7 Mg at 3.29 to 3.45 Å and 3 Ti at 3.45 Å (of which 2 Mg are now 4.17 Å away, 1 Ti is now 4.04 Å away and 4 N are now 3.58 to 3.75 Å away), and lies 0.9 Å off the site. At a charge of −1, with one unpaired electron and 44% of the atoms' spin on one Mg and two Ti, it has 4 N at 2.23 to 2.99 Å, 5 Mg at 2.69 to 3.06 Å and 1 Ti at 3.53 Å, where Ba had 8 N at 2.84 to 3.11 Å, 7 Mg at 3.29 to 3.45 Å and 3 Ti at 3.45 Å (of which 2 Mg are now 3.85 Å away, 2 Ti are now 3.82 Å away and 4 N are now 3.44 to 3.67 Å away), and lies 0.7 Å off the site. At a charge of +1 the defect has the localised hole. 62% of its orbital is on one N. The N's 4 bonds to Mg, of 2.04 to 2.15 Å, lengthen by between 0.04 and 0.11 Å, and its 2 bonds to Ba, of 2.81 to 2.88 Å, lengthen by 0.12 Å.", "At a charge of +4 it or the atoms near it can rearrange, but the best such structure that was found misses being stable by 0.11 eV where it comes nearest: it has 6 N at 2.15 to 2.57 Å, 2 Ti at 2.80 Å and 2 Mg at 3.44 Å, where Ba had 8 N at 2.84 to 3.11 Å, 7 Mg at 3.29 to 3.45 Å and 3 Ti at 3.45 Å (of which 5 Mg are now 3.68 to 4.15 Å away, 1 Ti is now 4.13 Å away and 2 N are now 3.72 Å away), and lies 0.8 Å off the site, and 2 N atoms have moved 1.5 Å towards the defect's site, and two N have formed a bond of 1.29 Å.", "At a charge of −1 the defect can capture a hole from the valence-band top, which frees 2.92 eV. The atoms then move, by 3.1 amu^½ Å in mass-weighted distance, and give 0.68 eV to phonons, so the emission peaks at 2.25 eV. Of that relaxation, 0.21 eV is the correction for the cell's size, mostly for the ions' polarisation beyond it. The motion and its forces are only those within the cell. By the forces that set off that motion, the phonons' mean energy is 52 meV. That makes the band 0.44 eV wide at half its height in the cold, and 0.51 eV at 300 K. The classical barrier to capture and the Huang–Rhys factor are too sensitive to the small forces that were left on the initial structure to be given. Any error in HSE06's gap passes into these energies. Stiff modes rule the phonons' mean energy, so a Huang–Rhys factor made from it would be a lower bound. The hole is taken from its band's edge, though by this method it first traps itself in this crystal, by 0.18 eV, which would lower the zero-phonon line by as much. In our tests in GaN, this method's emission peaks were 0.15 to 0.9 eV too low.", "A hole traps itself beside it by 0.23 eV, and in the perfect crystal by 0.18 eV, both by VASP, so the defect hardly binds it, and the energy and levels at a charge of +1 aren't counted.", "These numbers aren't settled, and are only for information. With the Fermi level at the valence-band top, the formation energy came out at 1.76 eV at a charge of +4, 1.91 eV at +3, 2.40 eV at +2 and 1.66 eV at +1. A localised carrier's energy is from an orbital of the distorted cell without it, and moves with its band edge from r²SCAN to HSE06. Counted from the valence-band top, the runs put the level (+1/0) at 0.24 eV.", "At a charge of −2, where it isn't stable, the last carriers may be the band's own, which only so small a cell holds near the defect. An electron that might trap itself beside it wasn't sought. Only the nearest neighbours are listed, so longer bonds may be left out. HSE06 often makes so wide a gap too narrow, by a few tenths of an eV or, in the widest, by over 2 eV, so levels may lie further from one edge or both than is given, and one just inside the true gap may be missed. The edges' error also passes into the formation energies of charged states, and of those with a shallow or localised carrier.", "With two or more holes, this defect may have a lower structure than the search found, since the atoms around it can then bond or move in more ways than were tried. So the values that this is likeliest to change aren't given, and the others are for the structures that were found."]}, "run_times": {"this_property": ["Our DFT code, r²SCAN single point (9 atoms, 81 k-points): 16 s on 4 vCPUs (Intel Xeon).", "Our DFT code, HSE06 single point with band energies (9 atoms, 81 k-points, bands at 8 k-points): 83 s on 16 vCPUs (AMD EPYC).", "Our DFT code, r²SCAN single point with band energies (9 atoms, 192 k-points, bands at 4 k-points): 18 s on 4 vCPUs (Intel Xeon).", "Our DFT code, r²SCAN DFPT Γ-point phonons, permittivity and Born charges with their ground state (9 atoms, 144 k-points, further k-points of its own for the field's response): 22 s on 16 vCPUs (AMD EPYC).", "pydefect, finite-size charge corrections, 33 runs: 1 to 4 s each on 4 vCPUs, summing to 70 s.", "Our DFT code, r²SCAN single point, 8 runs (72 atoms, 1 k-point): from 25 s to 71 s on 4 vCPUs (Intel Xeon), summing to 5.0 min.", "Our DFT code, r²SCAN single point with band energies (9 atoms, 192 k-points, bands at 18 k-points): 17 s on 4 vCPUs (Intel Xeon).", "Its runs, timed or not, include those on the perfect crystal, and any on an element, but not those behind its hull of competing phases."]}}